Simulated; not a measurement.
{"formula": "Ta2CoP", "space_group": "P2_1/m", "property": "orbital make-up of the electronic states", "method": {"name": "r²SCAN, with Löwdin's projections of the states", "program": "our DFT code", "known_error": "In our tests on 61 crystals, our DFT code and VASP agreed within 0.05 eV on a centre and 1 point on a share nine times in ten, but another choice of orbitals often changes a share by 10 to 60% of itself, and typically moves a centre by 0.1 eV, or by 0.3 for an early metal's d and 0.7 for a metal's p."}, "notes": ["Our DFT code projects the states on free atoms' orbitals, made orthogonal by Löwdin's method, and our own script averages over energy, so counts and shares are approximate.", "A shell's centre is the mean energy of the middle 80% of its filled states, over all its element's atoms, and its marks are the means around their 10% and 90% points. Its count includes its share of the bonds, so a formally empty shell has one too.", "Energies are from the Fermi level, and states are counted down to −12 eV, or −17 for Ta 5d and P 3p. A shell may have gaps between its marks, so its centre is a mean and needn't be a level. Weight in a distant band can pull a mark far out, and the centre too.", "Densities of states are of both spins, and are converged to about 5%, except beside narrow peaks and in dips. Those at the Fermi level are averaged over about 0.1 eV, so beside a steep edge they take in its tail.", "The rest of the states lies in shells that aren't named, such as most elements' outer s, or in no orbital, as between the atoms. Most metals' empty p shells aren't projected on, so their neighbours' counts and shares take in part of that weight.", "These states are calculated without spin–orbit coupling, which would split Ta 5d.", "The remaining notes are on the crystal's structure and ground state.", "r²SCAN puts the magnetic metals Cr, Fe and Co too low in energy beside many of their compounds, so one that has been made can seem unstable, most of all where that element is among its competing phases."], "caution": "The crystal's structure or ground state is in some doubt; see the notes after the results.", "values": {"filled_shells": {"Ta 5d": {"electrons_per_atom": 4.1, "centre_eV": -2.98, "lower_mark_eV": -6.9, "upper_mark_eV": -0.8}, "Co 3d": {"electrons_per_atom": 7.9, "centre_eV": -2.32, "lower_mark_eV": -4.4, "upper_mark_eV": -0.8}, "P 3p": {"electrons_per_atom": 3.7, "centre_eV": -5.56, "lower_mark_eV": -7.5, "upper_mark_eV": -2.0}}, "states_at_the_fermi_level_per_eV_per_atom": 0.47, "mean_states_per_eV_per_atom_in_ranges_from_the_fermi_level": {"−1.5 to 0 eV": 0.75, "−0.3 to 0 eV": 0.52, "0 to 0.3 eV": 0.52, "0 to 1.5 eV": 0.51}, "shares_at_the_fermi_level_percent": {"Ta 5d": 50, "Co 3d": 40, "P 3p": 4, "the rest": 7}, "states_at_the_fermi_level_per_eV_per_atom_of_its_element": {"Ta 5d": 0.46, "Co 3d": 0.74, "P 3p": 0.076}}, "structure": {"cell": {"a": 4.935, "b": 3.489, "c": 7.046, "beta": 110.25}, "sites": [["Ta", "2e", 0.2248, 0.25, 0.4257], ["Ta", "2e", 0.7273, 0.25, 0.9258], ["Co", "2e", 0.1456, 0.25, 0.7921], ["P", "2e", 0.6425, 0.25, 0.2869]], "relaxed_in": "r²SCAN", "starting_structure": "a calculated one, made by putting other elements into a structure from the Materials Project or the Crystallography Open Database and relaxing it with the learned potential PET-OMat"}, "ground_state": {"method": "r²SCAN", "program": "our DFT code", "energy_above_hull_meV_per_atom": 21, "magnetic_order": "ferromagnetic", "kind_of_order_is_decided_in_this_method": false}, "notes_on_the_results": {"notes": ["Within 1.5 eV of the Fermi level the density of states, per eV and atom and averaged over about 0.1 eV, is highest (1.03) at the lower end of that range. Within 1.5 eV of the Fermi level it is lowest (0.41) at +1.00 eV.", "The remaining notes are on the crystal's structure and ground state.", "The magnetic order is undecided, since the lowest states are too close to rank with confidence. DFT often gives a metal weak moments that the real one lacks, so this one's may not be real."]}, "run_times": {"this_property": ["Our DFT code, r²SCAN single point with density of states (8 atoms, 480 k-points, 2,660-point k-mesh for the density of states, spin-polarised): 99 s on 16 vCPUs (AMD EPYC)."]}}